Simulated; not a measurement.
{"step": "AlFI2* → AlFI* + I*", "face": "Al₃Ta(110)", "about": "Part of a network of reactions for the thermal atomic layer deposition of Al3Ta on itself. The slab was cut from the crystal at rev-vdW-DF2's lattice (a = 3.846, c = 8.550 Å), and is 8.1 Å thick, with its lowest 57% of atoms held and Al outermost. In rev-vdW-DF2 it had the lowest surface energy of 23 endings of 9 low-index faces that aren't polar, each in its smallest cell, at chemical potentials midway between those of the film's equilibria with its two neighbouring solids. In rev-vdW-DF2's tests of this slab with Cl, CO and an adatom, a finer k-mesh than the energies' moved an energy of adsorption by up to 0.01 eV (0.7%), a wider cell (where the site was the same) by 0.01 eV (0.6%), and more held layers by 0.04 eV (2.3%), where the percentages are of those energies' mean size.", "method": "Plane-wave PAW DFT in our DFT code. rev-vdW-DF2 made the structures and vibrations, from starts that learned potentials proposed, and r²SCAN+rVV10, optB88-vdW and RPBE are single points on those structures. optB88-vdW is close kin to rev-vdW-DF2, so their agreement shows little, and RPBE has no dispersion, so it binds large fragments too weakly. A star marks what is adsorbed. Each fragment is alone in its cell on a clean face, where a film that grows is crowded and rough. Energies are electronic, with no zero-point energy unless they say so. The slab is Al66Ta18, with its lowest 48 atoms held, in a cell of 1.40 nm² by 25 Å, with a dipole correction. Its k-mesh is 2×2 shifted for structures and 3×3 for energies, which are extrapolated from a Gaussian smearing of 0.2 eV. Each energy had a search for lower electronic states. rev-vdW-DF2's also tested for a magnet, and the other methods have spin only where it found one. Wavenumbers are with the slab held still, so by the reduced mass the stretch of a bond to one of its atoms is too low, by up to about half where that atom is much the lighter. Reactants and products are each at their lowest found, and apart, from runs that aren't among those timed here. Free molecules and solids were relaxed in rev-vdW-DF2 too, in cells and meshes of their own, and each method has one cutoff for them and the slab. Atoms count as bonded within 1.22 times the sum of their covalent radii plus 0.1 Å, and hollows of different stacking aren't told apart.", "search": "The learned potential PET-MAD began 18 scans and 40 guesses with the bonds half made, and refined the lowest, which it also tried at 24 other places. Another learned potential climbed from 32 copies of the lowest tops. DFT tried 3 of the lowest paths, and a lower one may exist. Moves between sites and conformers are taken to be faster than the step. One calculator jumped between all these structures, which is the likely cause of any warning on its trajectory's energy.", "known_errors": ["Against 15 barriers of small molecules on Ru, Rh, Ir and NiAl, derived from measurements (three are those of functionals that match molecular beams, one of them RPBE), the mean absolute error was 0.41 eV (46% of the mean size) in rev-vdW-DF2, 0.50 (55%) in r²SCAN+rVV10, 0.35 (39%) in optB88-vdW and 0.16 (18%) in RPBE. On average rev-vdW-DF2 put the 7 from the gas 0.56 eV (77%) too low, the 5 splittings on the surface 0.29 eV (31%) too low and the 3 recombinations 0.28 eV (22%) too high. In rev-vdW-DF2, 29 differences between them of over 0.2 eV (0.87 on average) were 58% off, and 86% had the right sign. So rev-vdW-DF2 missed our pass mark (0.2 eV and 25%, with differences under 50% off and 85% right in sign). RPBE met it. Trends between faces are barely tested. No measured case had a halogen, a precursor or a large ligand, or was on Mo or a silicide.", "In all 26 whole reactions that were checked against tabulated enthalpies (of metal halides, carbonyls and RuO₄), all four methods put the way from the gaseous precursor to the film too far uphill, by a mean 1.6 to 1.9 eV a molecule (47% to 57% of the mean size). Their spread doesn't show this error, and how it's shared among the steps is unknown.", "A random 162 steps were searched again on PET-MAD alone, about three times as hard and from another seed. In rev-vdW-DF2 its top was over 0.1 eV lower (about 14% of a typical barrier) in 24, and that much higher in 11. Only 10 of the lower ones were converged saddles that lead to the products, and those were at most 0.5 eV lower.", "As a test of the program alone, VASP made r²SCAN+rVV10 single points on the same structures for 1099 steps of smaller fragments without spin. Its barriers differed from our DFT code's by a mean 0.004 eV (0.6% of their mean size), and by at most 0.03."], "outcome": "The top is a saddle that was converged on DFT's forces, with a negative curvature along its mode. DFT relaxations from its two sides gave the structures before and after it. Those could stop at 0.05 eV/Å, so either may be a shelf and no true minimum.", "top_above_the_reactants_eV": {"rev-vdW-DF2": 0.47, "r²SCAN+rVV10": 0.56, "optB88-vdW": 0.48, "RPBE": 0.49, "range": "0.09 eV, 18% of their mean size (0.09 eV without RPBE)"}, "top_above_the_free_molecule_eV": {"rev-vdW-DF2": -2.18, "r²SCAN+rVV10": -2.29, "optB88-vdW": -2.15, "RPBE": -1.24, "range": "1.05 eV, 53% of their mean size (0.14 eV without RPBE)", "signs": "agree"}, "reaction_energy_eV": {"rev-vdW-DF2": 0.48, "r²SCAN+rVV10": 0.55, "optB88-vdW": 0.47, "RPBE": 0.36, "range": "0.19 eV, 41% of their mean size (0.08 eV without RPBE)", "signs": "agree"}, "rates": {"about": "By transition-state theory, at kT/h over the highest in free energy of the top and the two sides, with no tunnelling, diffusion or count of equivalent paths. Where two fragments meet, a constant is per site, and is to be multiplied by both coverages. The adsorbate's atoms vibrate harmonically on a rigid slab, with imaginary modes and those under 50 cm⁻¹ raised to that, which understates the entropy of what is loosely bound.", "°C": [200, 300, 400], "forward": {"rev-vdW-DF2_zero_point_change_to_the_top_eV": -0.01, "rev-vdW-DF2_prefactor_over_the_top_at_300_°C_per_s": "3.2e+12", "log10_rate_constant_per_s": {"rev-vdW-DF2": [7.6, 8.4, 9.1], "r²SCAN+rVV10": [6.7, 7.7, 8.4], "optB88-vdW": [7.5, 8.3, 9.0], "RPBE": [7.4, 8.3, 8.9], "range": [0.9, 0.7, 0.7], "range_without_RPBE": [0.9, 0.7, 0.7]}}, "backward": {"rev-vdW-DF2_zero_point_change_to_the_top_eV": -0.01, "rev-vdW-DF2_prefactor_over_the_top_at_300_°C_per_s": "1.5e+12", "log10_rate_constant_per_s": {"rev-vdW-DF2": [12.3, 12.3, 12.3], "r²SCAN+rVV10": [12.1, 12.2, 12.2], "optB88-vdW": [12.1, 12.1, 12.1], "RPBE": [10.8, 11.1, 11.2], "range": [1.5, 1.2, 1.1], "range_without_RPBE": [0.2, 0.2, 0.2]}}, "from_the_gas": {"about": "Of an ideal gas that is trapped at every collision, and then either leaves or takes this step, on 15 sites a nm².", "collisions_per_site_and_s_at_10_Pa": [4700.0, 4200.0, 3900.0], "log10_chance_per_collision": {"rev-vdW-DF2": [0.0, 0.0, 0.0], "r²SCAN+rVV10": [0.0, 0.0, 0.0], "optB88-vdW": [0.0, 0.0, 0.0], "RPBE": [0.0, 0.0, 0.0], "range": [0.0, 0.0, 0.0], "range_without_RPBE": [0.0, 0.0, 0.0]}}}, "in_rev-vdW-DF2": {"apart": {"AlFI2*": "Al to 4 Al and 1 Ta; F to 1 Al; I to 1 Al (×2)", "AlFI*": "Al to 4 Al and 1 Ta; F to 1 Al", "I*": "I to 2 Al"}, "along_the_path": {"before": {"eV_against_the_top_on_the_structures_mesh": -0.47, "parting_Al1–I4_Å": 2.64, "bonded": "Al to 4 Al and 1 Ta; F to 1 Al; I to 1 Al (×2)"}, "top": {"eV_against_the_top_on_the_structures_mesh": 0.0, "parting_Al1–I4_Å": 3.53, "bonded": "Al to 4 Al and 1 Ta; F to 1 Al; I to 1 Al; I to 2 Al"}, "after": {"eV_against_the_top_on_the_structures_mesh": 0.0, "parting_Al1–I4_Å": 3.86, "bonded": "Al to 3 Al and 1 Ta; F to 1 Al; I to 1 Al; I to 2 Al"}}, "at_the_top": {"bonds_to_the_slab_Å": {"Al1–Ta(s)": [2.61], "Al1–Al(s)": [2.75, 2.84, 3.09, 3.11], "F2–Al(s)": [1.96], "I3–Al(s)": [3.06], "I4–Al(s)": [2.81, 2.98]}, "own_bonds_Å": {"Al1–F2": 1.83, "Al1–I3": 2.6}, "bader_charge_e": -1.16, "bader_charges_e": {"Al1": 1.19, "F2": -0.97, "I3": -0.69, "I4": -0.69}, "work_function_eV": {"clean": 4.01, "with_it": 4.31}, "d_band_centre_of_the_bonded_atoms_when_clean_eV": 0.47, "largest_move_of_a_slab_atom_Å": 0.16, "wavenumbers_cm-1": "21i 31 36 51 75 93 122 156 203 251 346 496", "structure_Å": "Al1 0.00 0.00 1.37; F2 -0.74 -1.58 1.92; I3 -1.15 1.64 3.03; I4 2.89 1.66 2.55; Ta(s) 0.36 0.06 -1.22; Al(s) 1.77 -2.09 -0.06; Al(s) -1.05 2.28 0.04; Al(s) -1.07 -2.18 0.09; Al(s) 1.73 2.23 0.05; Al(s) 4.44 2.19 0.07"}}, "notes": ["No barrier was sought between the gas and its adsorbed state."], "run_times": ["a search for a fragment's poses with the learned potential PET-MAD (88 atoms): 352 s on 16 vCPUs (AMD EPYC).", "a search for a step's saddles with the learned potential PET-MAD (88 atoms): 1,083 s on 16 vCPUs (AMD EPYC).", "rev-vdW-DF2 search for a saddle and its ends in our DFT code, with the learned potential PET-MAD choosing the steps (88 atoms): 566 s on 16 vCPUs (AMD EPYC).", "rev-vdW-DF2 relaxation of a slab in our DFT code (84 atoms): 35 s on 16 vCPUs (AMD EPYC).", "rev-vdW-DF2 single point on a slab in our DFT code, with a search for lower electronic states, 3 runs (84 to 88 atoms): 18 to 304 s each on 16 vCPUs (AMD EPYC, Intel Xeon).", "r²SCAN+rVV10 single point on a slab in our DFT code, with a search for lower electronic states, 2 runs (84 to 88 atoms): 124 to 126 s each on 16 vCPUs (AMD EPYC).", "optB88-vdW single point on a slab in our DFT code, with a search for lower electronic states, 2 runs (84 to 88 atoms): 29 to 44 s each on 16 vCPUs (AMD EPYC).", "RPBE single point on a slab in our DFT code, with a search for lower electronic states, 2 runs (84 to 88 atoms): 28 to 89 s each on 16 vCPUs (AMD EPYC, Intel Xeon).", "searches for saddles and their ends with a learned potential, and not DFT (88 atoms): 7 s on one shared H100.", "rev-vdW-DF2 force constants of an adsorbate by finite differences in our DFT code (88 atoms): 472 s on 16 vCPUs (Intel Xeon)."]}